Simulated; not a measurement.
{"formula": "VNi6Ga", "space_group": "P4/mmm", "property": "relaxed structure and formation energy", "method": {"name": "r²SCAN", "program": "dft", "known_error": "On alloys and other crystals with few anions or none in our tests, it missed measured formation enthalpies by 0.05 eV per atom and volumes by 1.5% on average. Its competing phases and elements may have used one too. Put on one zero, their energies agreed within 0.13 meV per atom in nine of ten, but about one magnetic run in fifty ended in another state."}, "notes": ["A learned potential took the relaxation's first steps, and DFT finished it. No distortion of lower symmetry was looked for, except any that an order of spins or orbitals brings, so the crystal may be unstable against one.", "The hull is built from a list of measured and predicted phases of these elements, in the same method. Most of those were relaxed by a learned potential and then loosely by DFT, which in a few left the potential's cell as it was.", "In our tests the cohesive energies of 22 transition metals missed by 0.4 eV per atom on average, and a compound carries its elements' errors in proportion.", "The states at the Fermi level are averaged over about 0.1 eV.", "A label such as Ni1 counts that element's sites, in the structure's order.", "The formation energy is relative to bcc V, ferromagnetic fcc Ni and α-Ga.", "Our list of phases has no other structure of this formula, so none was compared.", "The relaxed crystal is itself among the listed phases, one from the Materials Project."], "values": {"formation_energy_eV_per_atom": -0.279, "energy_above_hull_meV_per_atom": 0, "cohesive_energy_eV_per_atom": 4.71, "band_gap_eV": 0.0, "states_at_fermi_level_per_eV_per_atom": 0.19, "unenhanced_sommerfeld_coefficient_mJ_per_K2_per_mol_of_atoms": 0.45, "density_g_per_cm3": 8.98, "volume_Å3_per_atom": 10.92, "magnetic_order": "none", "dimensions_of_bonding": 3, "is_polar": false, "nearest_neighbours_Å": {"Ni–Ni": 2.46, "V–Ni": 2.46, "Ni–Ga": 2.49}, "neighbours": {"V": "12 Ni (8 at 2.46 and 4 at 2.49 Å) [cuboctahedron]", "Ni1": "8 Ni at 2.46 Å and 4 V at 2.49 Å [cuboctahedron]", "Ni2": "4 Ga at 2.49 Å and 8 Ni at 2.52 Å [cuboctahedron]", "Ni3": "2 V at 2.46 Å, 8 Ni (2 at 2.46, 4 at 2.49 and 2 at 2.52 Å) and 2 Ga at 2.52 Å [cuboctahedron]", "Ga": "12 Ni (4 at 2.49 and 8 at 2.52 Å) [cuboctahedron]"}, "shortest_distances_of_other_pairs_Å": {"V–Ga": 3.52, "V–V": 3.53, "Ga–Ga": 3.53}, "lowest_mixture_of_other_formulas": [{"formula": "VNi9Ga2", "space_group": "P4/mmm", "share_of_atoms": 0.75, "formation_energy_eV_per_atom": -0.282, "structure_is_by_analogy": true}, {"formula": "VNi3", "space_group": "I4/mmm", "share_of_atoms": 0.25, "formation_energy_eV_per_atom": -0.223, "structure_is_from": "the Materials Project"}], "energy_above_that_mixture_meV_per_atom": -11}, "structure": {"cell": {"a": 3.525, "c": 7.034}, "sites": [["V", "1a", 0, 0, 0], ["Ni", "1c", 0.5, 0.5, 0], ["Ni", "1d", 0.5, 0.5, 0.5], ["Ni", "4i", 0, 0.5, 0.2436], ["Ga", "1b", 0, 0, 0.5]], "relaxed_in": "r²SCAN", "before_relaxation": {"source": "a calculated one from the Materials Project", "space_group": "P4/mmm", "cell": {"a": 3.523, "c": 7.042}, "sites": [["V", "1a", 0, 0, 0], ["Ni", "1c", 0.5, 0.5, 0], ["Ni", "1d", 0.5, 0.5, 0.5], ["Ni", "4i", 0, 0.5, 0.2432], ["Ga", "1b", 0, 0, 0.5]]}}, "notes_on_the_results": {"notes": ["No lower state came from starting with parallel or opposed spins.", "Its electrons could fill whole bands, but these overlap the next by at least 1.11 eV."]}, "run_times": {"relaxation_and_ground_state": ["The learned potential PET-OMat, first guess at the structure, which DFT may not use (8 atoms): 13 s on 4 vCPUs (AMD EPYC).", "r²SCAN single point, 12 runs: from 8 s (8 atoms, 392 k-points, light settings) to 44 s (16 atoms, 196 k-points, spin-polarised, light settings) on 4 vCPUs (AMD EPYC), summing to 3.6 min.", "r²SCAN single point (16 atoms, 250 k-points, spin-polarised, light settings): 14 s on 16 vCPUs (AMD EPYC).", "r²SCAN relaxation (8 atoms, 432 k-points, 5 steps): 21 s on 4 vCPUs (AMD EPYC).", "r²SCAN relaxation (8 atoms, 980 k-points, 4 steps): 10 s on 16 vCPUs (AMD EPYC).", "r²SCAN single point with band energies (8 atoms, 486 k-points, bands at 242 k-points): 34 s on 4 vCPUs (AMD EPYC).", "Together these used 25 vCPU-minutes."]}}